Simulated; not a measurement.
{"formula": "Rb2CeSc2S6", "space_group": "C2/m", "property": "lattice thermal conductivity", "of": {"temperature_K": 300}, "method": {"name": "the phonons' Boltzmann equation with three-phonon, four-phonon and isotope scattering, and wave-like tunnelling between branches, on forces from r²SCAN+rVV10", "program": "The DFT code, phono3py 4.13 and FourPhonon 1.3, with our own scripts for the force constants", "known_error": "In our test of r²SCAN near 300 K on 44 crystals that are bonded in three dimensions, it lay typically 13% above single crystals' measured values and 50% above polycrystals', and one in ten was off by a factor of 2."}, "notes": ["Ce and Sc are ordered here on sites with like surroundings, over which a real sample may mix them at random. The conductivity is the ordered model's. Scattering by disorder is left out, so the disordered alloy's may be several times lower, above all where it mixes unlike masses.", "The conductivity is a mean over directions, for the perfect lattice as it is at 0 K, whether or not that survives to this temperature.", "The force constants were fitted to the forces in 128 randomly displaced supercells, with Born charges found by perturbation theory with r²SCAN.", "The strongest bonds set the cubic forces' share, which says little of a loosely held atom.", "The carriers' medians are weighted by the heat that each mode carries, and that of the free path needn't be the product of the other two. These medians follow whichever modes still carry the heat, so more scattering can raise them.", "Branches are counted from the lowest at each wavevector.", "The phonons' mesh has 810 wavevectors, and a listed mode's share of the heat is that of all its equivalent wavevectors together. The modes nearest Γ also stand for the longer waves that the mesh misses, so their shares, and those of the lowest frequencies, depend on the mesh.", "Tunnelling between branches is in the conductivity, and is left out of the shares of the heat and of the medians.", "An element's sites are numbered in the order in which the structure lists them.", "Wavevectors q are in the reciprocal axes of the conventional cell.", "The remaining notes are on the crystal's structure and ground state.", "r²SCAN leaves the 4f electron of trivalent Ce at the Fermi level, which can make an insulator a metal. A partly filled 4f shell has several states in r²SCAN, and a calculation can end in one that is up to 0.1 eV per atom above the lowest.", "The gap in r²SCAN+rVV10 is typically 20 to 30% too narrow, by our tests."], "caution": "The crystal's structure or ground state is in some doubt; see the notes after the results.", "values": {"conductivity_W_per_m_K": 2.1, "conductivity_by_axis_W_per_m_K": {"a": 2.5, "b": 2.3, "c": 1.6}, "principal_conductivities_W_per_m_K": [1.4, 2.3, 2.5], "isotopically_pure_conductivity_W_per_m_K": 2.1, "conductivity_in_100_nm_grains_W_per_m_K": 1.6, "conductivity_by_axis_within_one_100_nm_grain_W_per_m_K": {"a": 1.9, "b": 1.9, "c": 1.1}, "frequency_below_which_heat_is_carried_in_100_nm_grains_cm-1": {"50%": 60, "90%": 187}, "percent_of_heat_by_the_lowest_three_branches_in_100_nm_grains": 53, "lattice_thermal_diffusivity_mm2_per_s": 1.5, "isochoric_heat_capacity_MJ_per_m3_K": 1.41, "heat_carriers": {"median_free_path_nm": 15, "median_speed_km_per_s": 2.2, "median_lifetime_ps": 7.6, "percent_of_heat_capacity_that_carries_half_the_heat": 1.6}, "frequency_below_which_heat_is_carried_cm-1": {"50%": 46, "90%": 164}, "percent_of_heat_by_frequency_cm-1": {"0 to 50": 54, "50 to 100": 24, "100 to 150": 10, "150 to 200": 5, "200 to 250": 2, "250 to 300": 4, "over 300": 2}, "percent_of_heat_by_branch": {"1": 20, "2": 21, "3": 22, "4": 4, "5": 4, "6": 2, "7 to 33": 28}, "modes_that_carry_the_most_heat": [{"branch": 3, "at": "q = (1/9, 0, 0)", "equivalent_wavevectors": 2, "frequency_cm-1": 27, "speed_km_per_s": 4.6, "lifetime_ps": 42, "percent_of_heat": 3.0}, {"branch": 3, "at": "q = (0, 1/5, 0)", "equivalent_wavevectors": 2, "frequency_cm-1": 29, "speed_km_per_s": 4.8, "lifetime_ps": 33, "percent_of_heat": 2.7}, {"branch": 3, "at": "q = (0, 0, 1/9)", "equivalent_wavevectors": 2, "frequency_cm-1": 21, "speed_km_per_s": 4.2, "lifetime_ps": 46, "percent_of_heat": 2.2}, {"branch": 1, "at": "q = (1/9, 0, −1/9)", "equivalent_wavevectors": 2, "frequency_cm-1": 16, "speed_km_per_s": 2.6, "lifetime_ps": 96, "percent_of_heat": 2.0}, {"branch": 2, "at": "q = (0, 1/5, 1/9)", "equivalent_wavevectors": 4, "frequency_cm-1": 20, "speed_km_per_s": 2.7, "lifetime_ps": 37, "percent_of_heat": 1.5}, {"branch": 3, "at": "q = (0, 1/5, 1/9)", "equivalent_wavevectors": 4, "frequency_cm-1": 34, "speed_km_per_s": 4.6, "lifetime_ps": 12, "percent_of_heat": 1.4}, {"branch": 3, "at": "q = (1/9, 1/5, −1/9)", "equivalent_wavevectors": 4, "frequency_cm-1": 39, "speed_km_per_s": 4.0, "lifetime_ps": 16, "percent_of_heat": 1.4}, {"branch": 1, "at": "q = (0, 1/5, 1/9)", "equivalent_wavevectors": 4, "frequency_cm-1": 20, "speed_km_per_s": 3.0, "lifetime_ps": 28, "percent_of_heat": 1.4}], "heat_capacity_weighted_anharmonic_linewidth_percent_of_frequency": 1.8, "cubic_forces_at_classical_thermal_displacements_percent_of_harmonic": 19, "four_phonon_percent_of_heat_carrying_phonons_scattering": 7, "tunnelling_percent_of_conductivity": 7}, "structure": {"cell": {"a": 6.66, "b": 11.619, "c": 8.043, "beta": 105.92}, "sites": [["Rb", "4g", 0, 0.1653, 0], ["Ce", "2c", 0, 0, 0.5], ["Sc", "4h", 0, 0.3332, 0.5], ["S", "4i", 0.2857, 0, 0.3156], ["S", "8j", 0.2328, 0.173, 0.6835]], "relaxed_in": "r²SCAN+rVV10", "starting_structure": "a calculated one from the Alexandria database"}, "ground_state": {"method": "r²SCAN+rVV10", "program": "dft", "energy_above_hull_meV_per_atom": 19, "magnetic_order": "none"}, "notes_on_the_results": {"notes": ["The direction of the lowest principal value lies 2° from the normal to a and b.", "The conductivity would be 8% higher without four-phonon scattering, and unchanged in the relaxation-time approximation.", "Our own correction for the longest sound waves, which phono3py's mesh samples poorly, gives 11% of the conductivity.", "The grains' walls are taken to scatter every phonon. The conductivity in grains includes 0.15 W/(m K) of tunnelling, which was calculated again with the walls' scattering added to the modes' widths. The values by axis within one grain include tunnelling.", "Tunnelling isn't calculated again for the mean values without four-phonon scattering and with one isotope of each element, but is held at 0.14 W/(m K).", "By the fitted force constants, the lowest optical mode at Γ is 67 cm⁻¹, moving the atoms mostly along a, with 69% of its kinetic energy on Rb and 16% on Ce; and the lowest mode of the waves that double the cell, at q = (0, 0, 1/2), is 37 cm⁻¹, moving the atoms mostly along a, with 40% of its kinetic energy on S (25% on S2 and 14% on S1), 39% on Ce and 20% on Sc. Under 40 cm⁻¹ the fit can be off by tens of cm⁻¹, and can hide a weak instability. A mode can be low because its atoms are heavy, so these shares needn't show which atom is held most loosely.", "A separate calculation of its harmonic spectrum, by frozen waves, found no imaginary mode at its own wavevectors.", "The remaining notes are on the crystal's structure and ground state.", "Its Ce comes out tetravalent, with no moment, which is doubtful in a compound without N, O, F or Cl: in our tests Ce was trivalent in all 30 such compounds that had a gap and a measured structure, though most of their formulas ask for that. So the real crystal, if it exists, may have moments on Ce, and then a narrower gap or none, whatever the method's usual error."]}, "run_times": {"this_property": ["Drawing of randomly displaced supercells: 1 s on 4 vCPUs (AMD EPYC).", "r²SCAN+rVV10 single point, 132 runs: from 4 s (33 atoms, 6 k-points) to 39 s (55 atoms, 2×2×2 k-mesh) on 16 vCPUs, summing to 36 min.", "r²SCAN DFPT permittivity and Born charges with their ground state (11 atoms, 80 k-points, 96-point k-mesh for the field's response in a reduced basis, 560-point k-mesh for the sum of the electric susceptibility): 3.3 min on 16 vCPUs (Intel Xeon).", "phono3py and FourPhonon, phonon Boltzmann transport with three-phonon scattering and randomly sampled four-phonon processes, after a fit of force constants to given forces (11 atoms, 810 three-phonon q-points): 6.5 min on 16 vCPUs (AMD EPYC).", "Together these used 12 vCPU-hours."]}}